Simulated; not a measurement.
{"formula": "KSmIn2I6", "space_group": "R3", "property": "effective masses", "method": {"name": "r²SCAN+rVV10 without spin–orbit coupling or phonons, as the bare bands' conductivity masses, averaged over each edge's carriers at 300 K", "program": "Our DFT code and BoltzTraP2 26.3.1", "known_error": "We have no test with 4f electrons in the core, and in our tests against HSE06 with spin–orbit coupling, r²SCAN's mean masses were 8% off for the electrons of 12 semiconductors and 13% off for the holes of nine, which were mostly too light."}, "notes": ["A carrier's mass is the harmonic mean over directions.", "The distance to the next band is the least at one k-point, among the states within 0.1 eV of the edge.", "Spin–orbit coupling on its heavy atoms can change the masses markedly.", "Real 4f levels, which are left out, can lie within the gap, and then take the place of a band edge.", "Coordinates of k are in the reciprocal axes of the conventional cell.", "The remaining notes are on the crystal's structure and ground state.", "Sm is calculated as trivalent, with its 4f electrons held in the core, so their moment and levels are left out. Its PAW file is pslibrary's, regenerated with an added f projector that was set by agreement with VASP.", "Sm's empty 4f level may really lie below the conduction band, and narrow the gap.", "The gap in r²SCAN+rVV10 is usually too narrow, unless a real 4f level lies inside it.", "The ground state's values with spin–orbit coupling are our DFT code's without it, plus the changes that VASP finds in r²SCAN, since our DFT code can't add it with our PAW files that hold 4f electrons in the core."], "caution": "The crystal's structure or ground state is in some doubt; see the notes after the results.", "structure": {"cell": {"a": 8.614, "c": 21.062}, "sites": [["K", "3a", 0, 0, 0], ["Sm", "3a", 0, 0, 0.4858], ["In", "3a", 0, 0, 0.2788], ["In", "3a", 0, 0, 0.7961], ["I", "9b", 0.0121, 0.3944, 0.2306], ["I", "9b", 0.0503, 0.6627, 0.0605]], "relaxed_in": "r²SCAN+rVV10", "starting_structure": "a calculated one from the Alexandria database"}, "values": {"electron_mass_mₑ": 2.6, "electron_masses_by_direction_mₑ": {"in the ab plane": 3.4, "along c": 1.9}, "electron_density_of_states_mass_mₑ": 4.6, "effective_density_of_conduction_states_at_300_K_per_cm3": 2.4e+20, "conduction_bottom_at": "zone-boundary point k = (0.5, 0, 0.5)", "distance_to_the_next_conduction_band_eV": 0.0, "hole_mass_mₑ": 1.1, "hole_masses_by_direction_mₑ": {"in the ab plane": 0.86, "along c": 1.9}, "hole_density_of_states_mass_mₑ": 1.0, "effective_density_of_valence_states_at_300_K_per_cm3": 2.6e+19, "valence_top_at": "Γ", "distance_to_the_next_valence_band_eV": 0.53}, "ground_state": {"method": "r²SCAN+rVV10", "program": "our DFT code", "energy_above_hull_meV_per_atom": 63, "magnetic_order_without_4f_moments": "none"}, "notes_on_the_results": {"notes": ["The remaining notes are on the crystal's structure and ground state.", "The crystal's relaxation moved far from the starting structure."]}, "run_times": {"this_property": ["Our DFT code, r²SCAN+rVV10 single point with band energies (10 atoms, 3×3×3 k-mesh, bands at 23 k-points): 33 s on 4 vCPUs (Intel Xeon).", "Our DFT code, r²SCAN+rVV10 single point with band energies, 4 runs (10 atoms, 3×3×3 k-mesh): from 46 s (bands at 180 k-points) to 67 s (bands at 263 k-points) on 16 vCPUs (Intel Xeon), summing to 3.8 min.", "BoltzTraP2, band interpolation and Boltzmann transport (10 atoms, 5 bands, 434 irreducible k-points): 3 s on 4 vCPUs (Intel Xeon).", "Together these used 63 vCPU-minutes."]}}